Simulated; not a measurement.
{"material": "amorphous HfMgO₃ on monolayer WSe₂", "family": "amorphous insulators on monolayer channels", "design": {"channel": "WSe2", "host": "Hf", "guest": "Mg", "share": 0.5, "nitrogen": 0}, "what": "one periodic stack of amorphous HfMgO₃ and monolayer WSe₂, with two interfaces", "formula": "Hf26Mg26W12H8O82Se24", "method": "A stack is periodic, with one perfect trigonal prismatic sheet of 12 formula units between the two faces of a film of the insulator. The film was melted and quenched alone by the learned potential PET-MAD, with every mass set to 25 u, and four hydrogens on each face, which extra anions balance (two H₂O in an oxide). Restraints kept it within 21 Å, the anions apart, and each hydrogen on an anion near its face. That potential, with D3's dispersion, laid the sheet on the film and set the stack's height. Then r²SCAN+rVV10 relaxed its atoms for up to about eight steps at Γ, and r²SCAN at one other k-point lined up the sheet and the film's middle by the potentials at their atoms. The insulator's edges are medians over 6 cells of the glass alone, which PET-MAD quenched and r²SCAN relaxed. They are from PBE0 with 1/ε∞ of exact exchange, in one snapshot of PET-MAD's zero-point and 300 K vibrations. The sheet is cut from the 2H crystal, as r²SCAN+rVV10 relaxes that. Its edges are the free sheet's in HSE06, each moved as spin–orbit coupling moves r²SCAN's. The code is our DFT code, but for the crystal, the spin–orbit shifts and the glass's ε∞, which are VASP's.", "check_against_measurements": {"summary": "This method failed its check, against 20 barriers for holes by photoemission on MoS₂ and WS₂ of one or more layers. A change of insulator was 1.31 eV off (root mean square), where 0.5 was allowed and predicting no change gives 1.28. The values were 1.0 eV off, and the worst, one each of TiO₂ and ZnO, 2.5 eV. Three changes of channel on silica were 0.95 eV off, against 0.57. Six conduction edges by internal photoemission were from 0.4 eV too low to 1.4 eV too high. These figures are from before hydrogen was tethered to the anions in the melt. The channel's gap, which the barrier for electrons subtracts, is unchecked, as are the density, the permittivity and the bonds.", "properties": {}}, "caveats": ["The barriers rest on the dipoles of the film's faces, which the potential and the assumed amount of hydrogen set, and the standard errors leave that out. The potential feels no long-range field, and nothing keeps a film unpolarised. So a stack's barriers are for the film's middle, between faces whose own can differ by 2 eV. An insulator that is grown on a sheet may meet it quite differently, and its screening of the sheet's gap isn't included.", "A stack has a gap if r²SCAN gives it over 0.3 eV at its one k-point. The others are averaged in, and the mean is unsound if they are the majority.", "By our own rule, a cell is partly crystallised if its cations' strongest Bragg peak is over half a perfect crystal's. Glassy ones have 0.15 to 0.4 of it, and some lie between.", "The hybrid's gaps of these glasses can miss those of real films by about 2 eV either way. Silica's is 9.9 eV against a measured 8.9 (Afanas'ev and Stesmans, 2000).", "The quick quench leaves defects in some films, such as molecules of water, or silicon with under four anions."], "this_stack": {"electron_barrier_ev": 2.283, "hole_barrier_ev": 2.119, "r2scan_gap_at_one_k_point_ev": 2.239}, "mean_of_all_stacks": {"electron_barrier_ev": 2.157, "hole_barrier_ev": 2.246, "percent_with_a_gap": 100.0}, "partly_crystallised": false, "strongest_bragg_peak_of_the_cations": 0.182, "closest_pair_across_without_hydrogen": {"atoms": "Se–O", "angstrom": 2.94}, "hydrogens_on_no_anion": 0, "oxygens_with_two_or_more_hydrogens": 0, "quench_ps": 14.1, "structure_from_learned_potential": {"lattice_angstrom": [[11.424, 0.0, 0.0], [-5.712, 9.894, 0.0], [0.0, 0.0, 23.491]], "sites_fractional": [["W", 0.1578, 0.6633, 0.0767], ["Se", 0.8238, 0.3287, 0.0049], ["Se", 0.8223, 0.3279, 0.147], ["W", 0.3241, 0.9948, 0.0749], ["Se", 0.9903, 0.6615, 0.0055], ["Se", 0.9879, 0.6612, 0.1457], ["W", 0.1546, 0.1598, 0.0754], ["Se", 0.8225, 0.828, 0.0051], ["Se", 0.8243, 0.8296, 0.1468], ["W", 0.3226, 0.4962, 0.0776], ["Se", 0.9899, 0.1629, 0.0051], ["Se", 0.9892, 0.1613, 0.1469], ["W", 0.4909, 0.8292, 0.0762], ["Se", 0.1571, 0.4971, 0.0072], ["Se", 0.1554, 0.496, 0.1482], ["W", 0.4905, 0.3287, 0.0757], ["Se", 0.1565, 0.9948, 0.0042], ["Se", 0.1573, 0.9936, 0.1456], ["W", 0.6574, 0.6618, 0.0767], ["Se", 0.3229, 0.3305, 0.0062], ["Se", 0.3199, 0.3247, 0.1454], ["W", 0.8233, 0.9953, 0.0759], ["Se", 0.4897, 0.6605, 0.0068], ["Se", 0.4911, 0.663, 0.1477], ["W", 0.6568, 0.1622, 0.0756], ["Se", 0.324, 0.8273, 0.0047], ["Se", 0.326, 0.8305, 0.1464], ["W", 0.8218, 0.4937, 0.0758], ["Se", 0.4905, 0.163, 0.0044], ["Se", 0.4897, 0.1612, 0.1459], ["W", 0.9895, 0.8287, 0.0755], ["Se", 0.6566, 0.4958, 0.005], ["Se", 0.6563, 0.4945, 0.1469], ["W", 0.9892, 0.3288, 0.0767], ["Se", 0.6566, 0.995, 0.0051], ["Se", 0.6572, 0.9961, 0.1467], ["O", 0.3513, 0.4961, 0.8015], ["O", 0.295, 0.5764, 0.3326], ["Hf", 0.8064, 0.767, 0.7325], ["Hf", 0.7233, 0.47, 0.7691], ["O", 0.3886, 0.0589, 0.7606], ["O", 0.5298, 0.1996, 0.6365], ["O", 0.2881, 0.6901, 0.6184], ["O", 0.3374, 0.2957, 0.4834], ["O", 0.2705, 0.7337, 0.835], ["Hf", 0.3518, 0.5699, 0.4128], ["O", 0.6012, 0.0128, 0.7993], ["O", 0.9291, 0.8087, 0.6608], ["O", 0.2587, 0.1913, 0.3788], ["Mg", 0.9943, 0.379, 0.847], ["Mg", 0.8485, 0.8778, 0.3721], ["O", 0.7197, 0.1015, 0.587], ["O", 0.6155, 0.0485, 0.384], ["Hf", 0.33, 0.8452, 0.442], ["O", 0.5014, 0.7149, 0.8752], ["O", 0.8089, 0.4038, 0.7003], ["O", 0.7842, 0.4011, 0.5692], ["O", 0.5577, 0.3509, 0.7195], ["O", 0.8645, 0.1338, 0.7236], ["O", 0.9625, 0.1939, 0.489], ["O", 0.6366, 0.5924, 0.7721], ["Hf", 0.8351, 0.0502, 0.6361], ["O", 0.8693, 0.9382, 0.5768], ["O", 0.4363, 0.4267, 0.2648], ["O", 0.7157, 0.8497, 0.6743], ["Mg", 0.281, 0.7346, 0.3072], ["O", 0.9073, 0.6674, 0.7675], ["Mg", 0.4694, 0.6011, 0.2991], ["Hf", 0.2864, 0.0654, 0.8354], ["O", 0.8565, 0.7167, 0.5409], ["O", 0.475, 0.7937, 0.2798], ["O", 0.2978, 0.9546, 0.5693], ["O", 0.0314, 0.1006, 0.6569], ["Mg", 0.089, 0.4263, 0.3429], ["Mg", 0.654, 0.5971, 0.3959], ["O", 0.5706, 0.2564, 0.3881], ["O", 0.2494, 0.1887, 0.7724], ["Mg", 0.9562, 0.3493, 0.7063], ["O", 0.98, 0.5438, 0.8659], ["Mg", 0.1517, 0.9399, 0.2795], ["O", 0.4715, 0.9331, 0.6489], ["Hf", 0.7937, 0.068, 0.8084], ["Hf", 0.1268, 0.2139, 0.448], ["Hf", 0.4719, 0.749, 0.6513], ["O", 0.5012, 0.1878, 0.5277], ["O", 0.7056, 0.5887, 0.6719], ["O", 0.6089, 0.4686, 0.4651], ["Mg", 0.4653, 0.083, 0.3489], ["O", 0.1284, 0.7926, 0.4425], ["Mg", 0.5632, 0.1406, 0.4552], ["O", 0.7221, 0.8449, 0.7936], ["Mg", 0.1719, 0.982, 0.4053], ["Mg", 0.6155, 0.1735, 0.8468], ["Hf", 0.2623, 0.2523, 0.2989], ["Mg", 0.0685, 0.5242, 0.4497], ["O", 0.9939, 0.1099, 0.3885], ["O", 0.7594, 0.9248, 0.4474], ["O", 0.135, 0.3436, 0.7024], ["Mg", 0.5312, 0.6805, 0.7972], ["Mg", 0.2569, 0.5311, 0.7354], ["O", 0.7795, 0.5347, 0.3477], ["Mg", 0.8957, 0.8851, 0.492], ["Hf", 0.3817, 0.1648, 0.6937], ["O", 0.0685, 0.494, 0.7689], ["O", 0.33, 0.8888, 0.3585], ["O", 0.8109, 0.2264, 0.8475], ["Hf", 0.5172, 0.0469, 0.5779], ["Mg", 0.2658, 0.8452, 0.6454], ["O", 0.6493, 0.7303, 0.343], ["O", 0.1673, 0.4237, 0.888], ["Mg", 0.0617, 0.9713, 0.6164], ["Hf", 0.8816, 0.2862, 0.5404], ["O", 0.8855, 0.5154, 0.4459], ["Hf", 0.0866, 0.6717, 0.7983], ["O", 0.0362, 0.4646, 0.529], ["O", 0.8944, 0.2935, 0.3653], ["O", 0.3497, 0.0401, 0.4441], ["O", 0.1419, 0.8813, 0.8182], ["O", 0.4442, 0.761, 0.7433], ["Hf", 0.6797, 0.3986, 0.641], ["O", 0.4939, 0.6194, 0.4784], ["Hf", 0.4622, 0.4707, 0.527], ["O", 0.6581, 0.356, 0.8321], ["Hf", 0.2967, 0.098, 0.5208], ["Mg", 0.5815, 0.8223, 0.4892], ["O", 0.1292, 0.3109, 0.2967], ["Mg", 0.0963, 0.8805, 0.7311], ["O", 0.4047, 0.5658, 0.68], ["Hf", 0.1813, 0.2948, 0.6219], ["O", 0.4658, 0.7812, 0.4106], ["O", 0.7577, 0.2262, 0.4694], ["Mg", 0.3084, 0.6084, 0.874], ["O", 0.6212, 0.5041, 0.5762], ["O", 0.358, 0.1107, 0.2851], ["Mg", 0.4498, 0.3197, 0.4125], ["Hf", 0.9779, 0.6888, 0.3872], ["O", 0.272, 0.1994, 0.8863], ["O", 0.1656, 0.7811, 0.2605], ["Hf", 0.2301, 0.3203, 0.843], ["O", 0.8395, 0.7334, 0.428], ["Mg", 0.7715, 0.3644, 0.3875], ["O", 0.1647, 0.4054, 0.4239], ["O", 0.3382, 0.3045, 0.6653], ["O", 0.45, 0.4793, 0.3771], ["O", 0.7937, 0.0021, 0.3274], ["O", 0.1105, 0.0841, 0.2682], ["Hf", 0.8195, 0.1232, 0.4131], ["Hf", 0.7778, 0.5316, 0.5089], ["Hf", 0.4013, 0.8889, 0.7844], ["O", 0.2879, 0.4437, 0.5645], ["O", 0.9724, 0.9497, 0.7563], ["O", 0.4252, 0.0333, 0.8657], ["Hf", 0.7492, 0.7311, 0.6065], ["O", 0.1917, 0.1487, 0.5755], ["O", 0.4977, 0.9421, 0.5025], ["O", 0.9693, 0.2626, 0.614], ["O", 0.2132, 0.9942, 0.6694], ["Mg", 0.9749, 0.1276, 0.3021], ["Hf", 0.595, 0.876, 0.3431], ["Mg", 0.4868, 0.4738, 0.711], ["O", 0.8162, 0.982, 0.88], ["O", 0.0293, 0.8683, 0.3473], ["O", 0.5784, 0.7371, 0.5803], ["Hf", 0.066, 0.1477, 0.7396], ["O", 0.2045, 0.7811, 0.7288], ["O", 0.104, 0.0269, 0.4754], ["O", 0.0738, 0.5872, 0.3649], ["O", 0.035, 0.2178, 0.8143], ["Mg", 0.2226, 0.5766, 0.5524], ["O", 0.2604, 0.652, 0.4733], ["H", 0.7589, 0.5258, 0.3078], ["H", 0.1109, 0.7234, 0.2301], ["H", 0.3979, 0.121, 0.2477], ["H", 0.4659, 0.424, 0.2267], ["H", 0.5639, 0.7962, 0.8946], ["H", 0.76, 0.8449, 0.8311], ["H", 0.9374, 0.557, 0.8985], ["H", 0.8723, 0.0364, 0.9107]]}, "structure_after_r2scan": {"lattice_angstrom": [[11.424, 0.0, 0.0], [-5.712, 9.894, 0.0], [0.0, 0.0, 23.491]], "sites_fractional": [["W", 0.117, 0.6445, 0.0759], ["Se", 0.7841, 0.3101, 0.0035], ["Se", 0.7807, 0.3088, 0.1464], ["W", 0.2826, 0.9757, 0.0734], ["Se", 0.9501, 0.6435, 0.0041], ["Se", 0.9482, 0.6432, 0.1459], ["W", 0.1163, 0.1422, 0.0754], ["Se", 0.7816, 0.8094, 0.0034], ["Se", 0.7824, 0.81, 0.1463], ["W", 0.2801, 0.4752, 0.0776], ["Se", 0.9505, 0.1451, 0.0052], ["Se", 0.949, 0.142, 0.1467], ["W", 0.4508, 0.8113, 0.0745], ["Se", 0.1155, 0.4773, 0.0061], ["Se", 0.1144, 0.4777, 0.1485], ["W", 0.4483, 0.3103, 0.0748], ["Se", 0.115, 0.9764, 0.003], ["Se", 0.1167, 0.9744, 0.1453], ["W", 0.6164, 0.6434, 0.075], ["Se", 0.2814, 0.312, 0.0053], ["Se", 0.2806, 0.3067, 0.147], ["W", 0.7818, 0.9759, 0.0749], ["Se", 0.4449, 0.6391, 0.0056], ["Se", 0.4505, 0.6452, 0.1467], ["W", 0.6167, 0.1427, 0.0741], ["Se", 0.2826, 0.8082, 0.0027], ["Se", 0.2871, 0.8126, 0.145], ["W", 0.7827, 0.4756, 0.0746], ["Se", 0.4498, 0.145, 0.003], ["Se", 0.4492, 0.1422, 0.1444], ["W", 0.9485, 0.8098, 0.0746], ["Se", 0.6157, 0.4764, 0.0034], ["Se", 0.6172, 0.4768, 0.145], ["W", 0.9489, 0.3108, 0.0764], ["Se", 0.6169, 0.9765, 0.0026], ["Se", 0.6161, 0.9769, 0.1461], ["O", 0.3648, 0.4757, 0.7955], ["O", 0.3061, 0.5909, 0.3305], ["Hf", 0.8225, 0.7733, 0.7314], ["Hf", 0.7327, 0.4756, 0.7648], ["O", 0.401, 0.0537, 0.7641], ["O", 0.5296, 0.1903, 0.6398], ["O", 0.2921, 0.6824, 0.621], ["O", 0.3518, 0.313, 0.4852], ["O", 0.2821, 0.7315, 0.8403], ["Hf", 0.3602, 0.5833, 0.4111], ["O", 0.6154, 0.0091, 0.7955], ["O", 0.9449, 0.8165, 0.6599], ["O", 0.2731, 0.2045, 0.3792], ["Mg", 0.0141, 0.3804, 0.8482], ["Mg", 0.8648, 0.8978, 0.3705], ["O", 0.7309, 0.1047, 0.5869], ["O", 0.6257, 0.0621, 0.3814], ["Hf", 0.335, 0.8573, 0.4413], ["O", 0.5138, 0.7123, 0.8757], ["O", 0.8086, 0.3939, 0.703], ["O", 0.792, 0.3923, 0.5725], ["O", 0.5558, 0.3539, 0.7175], ["O", 0.8752, 0.132, 0.7214], ["O", 0.9735, 0.2038, 0.4835], ["O", 0.6469, 0.5968, 0.7683], ["Hf", 0.8462, 0.0473, 0.6347], ["O", 0.8673, 0.9286, 0.5741], ["O", 0.4421, 0.4392, 0.261], ["O", 0.7214, 0.841, 0.6727], ["Mg", 0.2895, 0.7512, 0.308], ["O", 0.9212, 0.6701, 0.7699], ["Mg", 0.4789, 0.6108, 0.2991], ["Hf", 0.3005, 0.0616, 0.8418], ["O", 0.8615, 0.7041, 0.5395], ["O", 0.4828, 0.8166, 0.2772], ["O", 0.3101, 0.9639, 0.5696], ["O", 0.0392, 0.0969, 0.656], ["Mg", 0.1012, 0.4413, 0.3405], ["Mg", 0.665, 0.6179, 0.3988], ["O", 0.5826, 0.2719, 0.3898], ["O", 0.2637, 0.1784, 0.782], ["Mg", 0.953, 0.3455, 0.7172], ["O", 0.993, 0.5416, 0.8732], ["Mg", 0.174, 0.9546, 0.2842], ["O", 0.4842, 0.9216, 0.646], ["Hf", 0.8089, 0.0663, 0.8046], ["Hf", 0.1424, 0.2268, 0.4458], ["Hf", 0.4758, 0.7313, 0.6526], ["O", 0.5201, 0.1978, 0.5296], ["O", 0.7414, 0.5889, 0.6719], ["O", 0.6199, 0.4865, 0.4669], ["Mg", 0.4773, 0.1001, 0.3495], ["O", 0.1361, 0.8071, 0.445], ["Mg", 0.5759, 0.1509, 0.4554], ["O", 0.7347, 0.8449, 0.7939], ["Mg", 0.1859, 0.9955, 0.4068], ["Mg", 0.6317, 0.1749, 0.8404], ["Hf", 0.2775, 0.2665, 0.299], ["Mg", 0.0744, 0.5299, 0.4485], ["O", 0.008, 0.122, 0.3853], ["O", 0.7693, 0.9411, 0.4408], ["O", 0.1257, 0.3475, 0.7001], ["Mg", 0.5419, 0.6776, 0.7976], ["Mg", 0.2568, 0.5288, 0.7364], ["O", 0.7898, 0.5528, 0.3475], ["Mg", 0.9057, 0.8925, 0.4914], ["Hf", 0.3883, 0.1592, 0.6993], ["O", 0.0776, 0.496, 0.7737], ["O", 0.3257, 0.9084, 0.3576], ["O", 0.8283, 0.2293, 0.8412], ["Hf", 0.5264, 0.0474, 0.5788], ["Mg", 0.2791, 0.8426, 0.647], ["O", 0.656, 0.7434, 0.3409], ["O", 0.1919, 0.4313, 0.8893], ["Mg", 0.088, 0.978, 0.6182], ["Hf", 0.8909, 0.2854, 0.5389], ["O", 0.8919, 0.5268, 0.4449], ["Hf", 0.0964, 0.6724, 0.8049], ["O", 0.0402, 0.4689, 0.5278], ["O", 0.9066, 0.3121, 0.3628], ["O", 0.3641, 0.0541, 0.4458], ["O", 0.1532, 0.8794, 0.8241], ["O", 0.4481, 0.7469, 0.7441], ["Hf", 0.6819, 0.3916, 0.641], ["O", 0.5099, 0.6413, 0.4746], ["Hf", 0.4815, 0.5006, 0.53], ["O", 0.6729, 0.3603, 0.8284], ["Hf", 0.3173, 0.1173, 0.5223], ["Mg", 0.591, 0.8423, 0.4757], ["O", 0.1434, 0.3237, 0.2956], ["Mg", 0.1092, 0.8797, 0.736], ["O", 0.3956, 0.542, 0.6781], ["Hf", 0.1879, 0.3034, 0.6221], ["O", 0.4684, 0.7961, 0.4045], ["O", 0.7699, 0.2375, 0.4678], ["Mg", 0.3229, 0.6222, 0.889], ["O", 0.6255, 0.4909, 0.5785], ["O", 0.3784, 0.1324, 0.2847], ["Mg", 0.4647, 0.3387, 0.4149], ["Hf", 0.9879, 0.7046, 0.3889], ["O", 0.2872, 0.1966, 0.8929], ["O", 0.1704, 0.7906, 0.2586], ["Hf", 0.2462, 0.3164, 0.8466], ["O", 0.8524, 0.7565, 0.4261], ["Mg", 0.7814, 0.381, 0.3844], ["O", 0.1752, 0.4178, 0.4219], ["O", 0.2956, 0.2689, 0.6854], ["O", 0.4597, 0.4927, 0.376], ["O", 0.8076, 0.0191, 0.3221], ["O", 0.1305, 0.0973, 0.267], ["Hf", 0.8354, 0.1412, 0.4094], ["Hf", 0.7799, 0.5174, 0.5116], ["Hf", 0.4121, 0.8825, 0.7869], ["O", 0.2955, 0.4501, 0.5634], ["O", 0.9891, 0.9576, 0.7555], ["O", 0.4455, 0.0307, 0.867], ["Hf", 0.7641, 0.7234, 0.6073], ["O", 0.2194, 0.1641, 0.581], ["O", 0.5072, 0.9502, 0.5006], ["O", 0.9877, 0.2488, 0.6035], ["O", 0.2264, 0.9865, 0.673], ["Mg", 0.9918, 0.1389, 0.299], ["Hf", 0.6092, 0.8937, 0.3385], ["Mg", 0.4554, 0.4487, 0.7268], ["O", 0.8274, 0.9842, 0.8795], ["O", 0.0429, 0.8835, 0.3479], ["O", 0.5712, 0.6909, 0.5849], ["Hf", 0.0968, 0.1597, 0.7361], ["O", 0.2195, 0.7802, 0.7349], ["O", 0.1194, 0.044, 0.4772], ["O", 0.0874, 0.6049, 0.3653], ["O", 0.0583, 0.2253, 0.8125], ["Mg", 0.2273, 0.5812, 0.5511], ["O", 0.2686, 0.6627, 0.4724], ["H", 0.7704, 0.5529, 0.3077], ["H", 0.0951, 0.7216, 0.2379], ["H", 0.4172, 0.1425, 0.2472], ["H", 0.4914, 0.4364, 0.2283], ["H", 0.5855, 0.7929, 0.8928], ["H", 0.7734, 0.8454, 0.8312], ["H", 0.9038, 0.5174, 0.8862], ["H", 0.8792, 0.0427, 0.9102]]}, "definitions": "The barrier for holes is the channel's valence edge less the insulator's, and that for electrons is the insulator's conduction edge less the channel's. By our own rule, the glass's valence edge passes over one filled level for every 20 anions, which in oxides usually puts it 0.2 to 0.7 eV under the highest, and with nitrogen can put it further. Its conduction edge passes over up to as many empty levels that are spread over fewer than ten atoms.", "run_times": ["r²SCAN and HSE06 on the channel in our DFT code, 2 runs (3 to 12 atoms): 24 to 45 s each on 16 vCPUs (AMD EPYC, Intel Xeon).", "melt, quench and vibrations of the glass with PET-MAD, 6 runs (110 atoms): 1,648 to 2,528 s each on 4 vCPUs (AMD EPYC).", "r²SCAN relaxation of the glass in our DFT code, 6 runs (110 atoms): 123 to 495 s each on 16 vCPUs (AMD EPYC, Intel Xeon).", "levels of the glass in our DFT code, once with HSE06 and twice with dielectric-dependent PBE0, 6 runs (110 atoms): 381 to 506 s each on 16 vCPUs (AMD EPYC).", "melt and quench of the film with PET-MAD, 16 runs (142 atoms): 811 to 3,202 s each on 4 vCPUs (AMD EPYC, Intel Xeon).", "relaxation of the sheet on the film with PET-MAD and D3, 16 runs (178 atoms): 383 to 1,352 s each on 4 vCPUs (AMD EPYC).", "r²SCAN+rVV10 relaxation of the stack in our DFT code, 16 runs (178 atoms): 99 to 812 s each on 16 vCPUs (AMD EPYC, Intel Xeon)."]}